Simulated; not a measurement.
{"formula": "V4WRu3", "space_group": "Pmmm", "property": "orbital make-up of the electronic states", "method": {"name": "r²SCAN, with Löwdin's projections of the states", "program": "our DFT code", "known_error": "In our tests on 61 crystals, our DFT code and VASP agreed within 0.05 eV on a centre and 1 point on a share nine times in ten, but another choice of orbitals often changes a share by 10 to 60% of itself, and typically moves a centre by 0.1 eV, or by 0.3 for an early metal's d and 0.7 for a metal's p."}, "notes": ["Our DFT code projects the states on free atoms' orbitals, made orthogonal by Löwdin's method, and our own script averages over energy, so counts and shares are approximate.", "A shell's centre is the mean energy of the middle 80% of its filled states, over all its element's atoms, and its marks are the means around their 10% and 90% points. Its count includes its share of the bonds, so a formally empty shell has one too.", "Energies are from the Fermi level, and states are counted down to −12 eV, or −17 for V 3d and W 5d. A shell may have gaps between its marks, so its centre is a mean and needn't be a level. Weight in a distant band can pull a mark far out, and the centre too.", "Densities of states are of both spins, and are converged to about 5%, except beside narrow peaks and in dips. Those at the Fermi level are averaged over about 0.1 eV, so beside a steep edge they take in its tail.", "The rest of the states lies in shells that aren't named, such as most elements' outer s, or in no orbital, as between the atoms. Most metals' empty p shells aren't projected on, so their neighbours' counts and shares take in part of that weight.", "These states are calculated without spin–orbit coupling, which would split W 5d.", "The remaining notes are on the crystal's structure and ground state.", "r²SCAN can give a metal moments that are too large, or that the real one lacks, and can choose the wrong order."], "structure": {"cell": {"a": 3.01, "b": 4.256, "c": 8.512}, "sites": [["V", "1a", 0, 0, 0], ["V", "1c", 0, 0, 0.5], ["V", "2r", 0, 0.5, 0.2486], ["W", "1f", 0.5, 0.5, 0], ["Ru", "1h", 0.5, 0.5, 0.5], ["Ru", "2s", 0.5, 0, 0.2549]], "relaxed_in": "r²SCAN", "starting_structure": "a calculated one from the Alexandria database"}, "values": {"filled_shells": {"V 3d": {"electrons_per_atom": 3.8, "centre_eV": -2.66, "lower_mark_eV": -4.8, "upper_mark_eV": -0.6}, "W 5d": {"electrons_per_atom": 5.1, "centre_eV": -2.86, "lower_mark_eV": -4.9, "upper_mark_eV": -1.1}, "Ru 4d": {"electrons_per_atom": 7.3, "centre_eV": -3.54, "lower_mark_eV": -5.2, "upper_mark_eV": -1.7}}, "states_at_the_fermi_level_per_eV_per_atom": 0.92, "mean_states_per_eV_per_atom_in_ranges_from_the_fermi_level": {"−1.5 to 0 eV": 0.6, "−0.3 to 0 eV": 0.68, "0 to 0.3 eV": 1.13, "0 to 1.5 eV": 1.6}, "shares_at_the_fermi_level_percent": {"V 3d": 70, "Ru 4d": 21, "W 5d": 3, "the rest": 6}, "states_at_the_fermi_level_per_eV_per_atom_of_its_element": {"V 3d": 1.29, "W 5d": 0.2, "Ru 4d": 0.52}}, "ground_state": {"method": "r²SCAN", "program": "our DFT code", "energy_above_hull_meV_per_atom": 20, "magnetic_order": "ferromagnetic"}, "notes_on_the_results": {"notes": ["Within 1.5 eV of the Fermi level the density of states, per eV and atom and averaged over about 0.1 eV, is highest (2.13) at +0.70 eV. Within 1.5 eV of the Fermi level it is lowest (0.37) at −0.50 eV."]}, "run_times": {"this_property": ["Our DFT code, r²SCAN single point with density of states (8 atoms, 384 k-points, 2,816-point k-mesh for the density of states, spin-polarised): 54 s on 16 vCPUs (AMD EPYC)."]}}